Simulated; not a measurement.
{"formula": "YVO4", "space_group": "Cmcm", "property": "point defect", "of": {"defect": "N on O's site", "site": ["O", "8f", 0, 0.2555, 0.0582]}, "method": {"name": "r²SCAN supercell at one k-point, searched from several starting structures in PBEsol, corrected for its size, and set against HSE06's band edges", "program": "VASP 6.6.1, with our DFT code for the band edges and the permittivity, and pydefect 0.10.1 for the correction", "known_error": "Twenty-four acceptors' levels were 0.26 eV from measured ones on average, and mostly too deep; formation energies were 0.5 eV off for Schottky and Frenkel pairs, nearly all in halides, and a like calculation of neutral oxygen vacancies was 0.8 eV off."}, "notes": ["Only the nearest neighbours are listed, so longer bonds may be left out.", "The remaining notes are on the crystal's structure and ground state.", "In our tests on thirteen oxides of pentavalent V, the gap in r²SCAN was from 13% narrower than the measured one to 30% wider, and more often wider."], "caution": "Some of these results are doubtful; see the notes after them.", "values": {"stable_charges": null, "transition_levels": null, "formation_energy_with_fermi_level_at_valence_band_top_eV": null, "formation_energy_with_fermi_level_in_mid_gap_eV": null}, "structure": {"cell": {"a": 5.781, "b": 8.639, "c": 7.165}, "sites": [["Y", "4a", 0, 0, 0], ["V", "4c", 0, 0.3648, 0.25], ["O", "8f", 0, 0.2555, 0.0582], ["O", "8g", 0.2452, 0.9757, 0.25]], "relaxed_in": "r²SCAN", "starting_structure": "a calculated one from the Open Quantum Materials Database"}, "ground_state": {"method": "r²SCAN", "program": "our DFT code", "energy_above_hull_meV_per_atom": 97, "magnetic_order": "none"}, "notes_on_the_results": {"notes": ["Charges from +3 to −1 were calculated, in a supercell of 72 atoms whose images lie 9.7 Å apart. There, at one mean-value k-point, away from Γ, VASP relaxed 17 defect structures with PBEsol, and then, with r²SCAN, the best at each charge that the defect held. A relaxation stops, often at its first step in the second functional, once it is predicted to gain under 4 meV more in the first or 8 meV in the second, and that gain is counted. One that runs out of steps may have up to 50 meV left. The size correction (after Kumagai and Oba) uses a static permittivity of 9.8 to 16.8 by axis. Of two sites it is on the one that is lowest at a charge of −1, by 0.03 eV in PBEsol. Its other charges were started only there, and on another site its levels may differ.", "The band edges are HSE06's, by our DFT code, 4.9 eV apart. Aligned by the mean electrostatic potential, HSE06's valence-band top lies 0.68 eV below r²SCAN's, and its conduction-band bottom 0.53 eV above r²SCAN's, whose gap is 3.66 eV with the supercell's settings. Unless it is said below, a deep level stays put while those edges move, so its depth changes by that edge's shift.", "The defect's levels aren't settled, since at a charge of +3 the whole cell rearranged. Started from the same rearrangement, the perfect supercell gains nothing that matters in PBEsol, so the rearrangement is the defect's own, and reaches too far for this cell.", "The study goes on without counting those runs of the defect, so none of the numbers below is settled. As the Fermi level rises through the gap, the defect's charge goes from +3 to +2, then 0, then −1. (+3/+2) lies 0.82 eV above the valence-band top and 4.06 eV below the conduction-band bottom. (+2/0) lies 2.05 eV above the valence-band top and 2.83 eV below the conduction-band bottom. It takes more than one electron at once, but there the charge +1 lies 0.01 eV higher, so near that a negative U isn't shown. (0/−1) lies 2.27 eV above the valence-band top and 2.60 eV below the conduction-band bottom: its hole traps itself on a single N (one with 1 V and 2 Y neighbours). That comes from the closed shell's own orbital, counted from the band edge, which avoids the self-interaction that spreads such a carrier. This level moves with that edge, so HSE06's shift is no part of its depth. A missing state could only deepen the acceptor level.", "At a charge of −1, it has 1 V at 1.68 Å and 1 Y at 2.31 Å, where O had 1 V at 1.67 Å and 1 Y at 2.25 Å, and lies 0.4 Å off the site. At a charge of +2, with one unpaired electron and 61% of the atoms' spin on one N, it has 1 O at 1.32 Å, where O had 1 V at 1.67 Å and 1 Y at 2.25 Å (of which 1 Y is now 2.57 Å away and 1 V is now 1.97 Å away), and lies 0.8 Å off the site, and one O atom has moved 0.9 Å towards the defect's site. At a charge of +3, it has 1 O at 1.25 Å, where O had 1 V at 1.67 Å and 1 Y at 2.25 Å (of which 1 Y is now 2.67 Å away and 1 V is now 2.11 Å away), and lies 1.0 Å off the site, and one O atom has moved 1.0 Å towards the defect's site. At a charge of 0 the defect has the trapped hole. 52% of its orbital is on one N, with 19% on one V and 9% on one O nearby. The N's bond to V, of 1.68 Å, lengthens by 0.07 Å, and its 2 bonds to Y, of 2.31 to 2.88 Å, lengthen by between 0.10 and 0.20 Å.", "Formation energy, not settled: 3.40 eV with the Fermi level in mid-gap (−1.36 eV at the valence-band top and 0.96 eV at the conduction-band bottom), under the conditions of growth that favour the defect most, with chemical potentials, counted from the elements at 0 K, of −1.03 eV for N and −2.56 eV for O, in equilibrium with N₂ gas at 1000 K and 1 bar, solid Y₅V₂O₁₂ from Alexandria and solid V₄O₇ from the Materials Project. Where the energy is below zero, the defect would form until it had moved the Fermi level.", "At a charge of 0 the defect can capture an electron from the conduction-band bottom, which frees 2.60 eV. Its luminescence isn't settled, since its levels aren't, so these numbers are only for information. The atoms then move, by 3.5 amu^½ Å in mass-weighted distance, and give 1.00 eV to phonons, so the emission peaks at 1.61 eV. Of that relaxation, 0.37 eV is the correction for the cell's size, mostly for the ions' polarisation beyond it. The motion and its forces are only those within the cell. By the forces that set off that motion, the phonons' mean energy is 74 meV, and so the Huang–Rhys factor is 13. That makes the band 0.64 eV wide at half its height in the cold, and 0.68 eV at 300 K. The two states' parabolas cross 0.65 eV up, which is the classical barrier to capture without light. Any error in HSE06's gap passes into these energies.", "At a charge of +3 at least one starting structure didn't settle, or rearranged the whole cell, and is left out.", "These further numbers aren't settled. Another state at a charge of +3 isn't counted, since the whole cell rearranged. If it is counted, then by r²SCAN's own states, at +3, +2, +1, 0 and −1, without the trapped one, (+3/+2) lies 1.38 eV above the valence-band top.", "The remaining notes are on the crystal's structure and ground state.", "The crystal lies 97 meV per atom above another structure of this formula, a measured one (COD 9009764) in space group I4_1/amd."]}, "run_times": {"this_property": ["Our DFT code, r²SCAN single point (12 atoms, 48 k-points): 8 s on 4 vCPUs (Intel Xeon).", "Our DFT code, HSE06 single point with band energies (12 atoms, 32 k-points, bands at 1 k-point): 20 s on 16 vCPUs (AMD EPYC).", "Our DFT code, r²SCAN single point with band energies (12 atoms, 120 k-points, bands at 4 k-points): 14 s on 4 vCPUs (Intel Xeon).", "Our DFT code, r²SCAN DFPT Γ-point phonons, permittivity and Born charges with their ground state (12 atoms, 48 k-points, further k-points of its own for the field's response): 18 s on 16 vCPUs (AMD EPYC).", "pydefect, finite-size charge corrections, 26 runs: 2 to 4 s each on 4 vCPUs, summing to 81 s.", "Its runs, timed or not, include those on the perfect crystal, and any on an element, but not those behind its hull of competing phases."]}}